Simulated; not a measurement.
{"formula": "AgGaOS", "space_group": "P2_1/c", "property": "electronic permittivity and Born charges", "method": {"name": "HSE06 perturbation theory, with the ions held, on the structure from r²SCAN", "program": "dft", "known_error": "In our tests of HSE06 on 19 crystals without moments, the electronic permittivity was typically 2% from the measured one, and at worst 35% too low."}, "notes": ["The indices and the reflectance, at normal incidence, hold well below the gap and above the vibrations, and the polarisability is by Clausius and Mossotti's relation. A single permittivity is a mean over directions, and the single index and the reflectance follow from the mean electronic permittivity. The principal indices are listed lowest first, and the birefringence is their spread.", "Tensors have x along a and y in the plane of a and b, and a Born tensor is that of the atom at its site's listed position, with a row for each direction of the field.", "The structure's stability wasn't tested in HSE06.", "The remaining notes are on the crystal's structure and ground state.", "r²SCAN puts Cu's and Ag's filled d levels too high, so such a compound's gap is typically 0.6 to 1.1 eV too narrow, and can close."], "caution": "Some of these results are doubtful; see the notes after them.", "structure": {"cell": {"a": 9.218, "b": 5.508, "c": 5.834, "beta": 98.09}, "sites": [["Ag", "4e", 0.0398, 0.2183, 0.3365], ["Ga", "4e", 0.3992, 0.0887, 0.3128], ["O", "4e", 0.4578, 0.1626, 0.6294], ["S", "4e", 0.1906, 0.5384, 0.6181]], "relaxed_in": "r²SCAN", "starting_structure": "a calculated one from the Open Quantum Materials Database"}, "values": {"electronic_permittivity": 4.94, "refractive_index": 2.22, "principal_refractive_indices": [2.142, 2.198, 2.325], "birefringence": 0.183, "reflectance_below_the_gap": 0.144, "electronic_polarisability_Å3_per_formula_unit": 9.94, "electronic_permittivity_tensor": [[5.05, 0, 0.4], [0, 4.83, 0], [0.4, 0, 4.95]], "born_charges_e": [{"site": "Ag", "mean": 0.9, "tensor": [[0.85, -0.14, 0.05], [-0.19, 0.91, 0.23], [0.15, 0.41, 0.94]]}, {"site": "Ga", "mean": 3.08, "tensor": [[3.89, 0.2, 0.71], [0.1, 2.57, -0.22], [0.51, -0.25, 2.78]]}, {"site": "O", "mean": -2.44, "tensor": [[-2.75, 1.15, -0.3], [0.81, -2.24, -0.49], [-0.37, -0.34, -2.34]]}, {"site": "S", "mean": -1.54, "tensor": [[-1.99, 0.19, -0.47], [0.31, -1.25, -0.08], [-0.29, -0.06, -1.38]]}]}, "ground_state": {"method": "r²SCAN", "program": "dft", "energy_above_hull_meV_per_atom": 103, "magnetic_order": "none"}, "notes_on_the_results": {"notes": ["Where the gap without exact exchange is narrow or closed, as it is here, HSE06's electronic permittivity can be far off.", "The remaining notes are on the crystal's structure and ground state.", "The crystal's relaxation began in space group P2_1 with 16 atoms in the primitive cell, and ended within 0.03 Å of the higher symmetry of space group P2_1/c.", "Started from a learned potential's guess instead, DFT relaxes the crystal into another form, with space group P2_1/c and 18.66 Å³ per atom, which is 7 meV per atom lower, and which the energy above the hull doesn't count."]}, "run_times": {"this_property": ["HSE06 single point (16 atoms, 36 k-points): 38 s on 16 vCPUs (AMD EPYC).", "HSE06 DFPT permittivity and Born charges with their ground state (16 atoms, 36 k-points, further k-points of its own for the field's response): 2.1 min on 32 vCPUs (AMD EPYC).", "Together these used 78 vCPU-minutes."]}}